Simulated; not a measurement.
{"formula": "LaCoGe3", "space_group": "I4mm", "property": "relaxed structure and ground state", "method": {"name": "r²SCAN+rVV10", "program": "dft", "in_general": "The crystal is relaxed with density functional theory in a plane-wave PAW code, using r²SCAN+rVV10, with spin. That is r²SCAN, a meta-GGA functional, with the nonlocal rVV10 term for dispersion forces. DFT starts from a learned potential's guess (PET-MAD or PET-OMat) where that lies near the starting structure, and from the starting structure too where the guess goes far. A few collinear magnetic orders are tried wherever a moment survives, and the relaxation keeps the starting symmetry unless such an order lowers it. All this is at 0 K, for perfectly ordered crystals, without zero-point energy, spin–orbit coupling or a Hubbard U.", "caveats": ["r²SCAN puts the magnetic metals Cr, Fe and Co too low in energy beside many of their compounds, so one that has been made can seem unstable, most of all where that element is among its competing phases. In our tests, the formation energies of CoSb, Co₂P, Zr₂Co, HfCo₂, FeGe, FeSi and Cr₃Si lay about 0.1 to 0.2 eV per atom above measured ones, but those of Pt's alloys with Cr or Fe (CrPt₃, FePt, FePt₃ and Fe₃Pt) lay about as far below."]}, "notes": ["r²SCAN puts the magnetic metals Cr, Fe and Co too low in energy beside many of their compounds, so one that has been made can seem unstable, most of all where that element is among its competing phases. In our tests, the formation energies of CoSb, Co₂P, Zr₂Co, HfCo₂, FeGe, FeSi and Cr₃Si lay about 0.1 to 0.2 eV per atom above measured ones, but those of Pt's alloys with Cr or Fe (CrPt₃, FePt, FePt₃ and Fe₃Pt) lay about as far below."], "structure": {"cell": {"a": 4.326, "c": 9.813}, "sites": [["La", "2a", 0, 0, 0], ["Co", "2a", 0, 0, 0.335], ["Ge", "2a", 0, 0, 0.5679], ["Ge", "4b", 0, 0.5, 0.2421]], "relaxed_in": "r²SCAN+rVV10", "starting_structure": "a measured one from the Crystallography Open Database", "before_relaxation": {"space_group": "I4mm", "cell": {"a": 4.35, "c": 9.868}, "sites": [["La", "2a", 0, 0, 0], ["Co", "2a", 0, 0, 0.3361], ["Ge", "2a", 0, 0, 0.5659], ["Ge", "4b", 0, 0.5, 0.2353]]}}, "values": {"volume_Å3_per_atom": 18.37, "density_g_per_cm3": 7.52, "formation_energy_eV_per_atom": -0.599, "cohesive_energy_eV_per_atom": 4.88, "band_gap_eV": 0.0, "magnetic_order": "none"}, "measured": ["Measured at an unlisted temperature: a = 4.350 Å and c = 9.868 Å (Pecharsky et al., Physical Review B 47, 11839, 1993; COD 1527923). The relaxed volume is 1.6% smaller. In the measured cell, the relaxed fractional coordinates put every atom within 0.04 Å of its measured place."], "notes_on_the_results": {"notes": ["Relaxed LaCoGe₃: space group I4mm, 5 atoms in the primitive cell, 18.37 Å³ per atom, 7.52 g/cm³", "Neighbours: La has 12 Ge (4 at 3.13, 4 at 3.21 and 4 at 3.33 Å) and 5 Co (1 at 3.29 and 4 at 3.46 Å). Co has 5 Ge (1 at 2.29 and 4 at 2.35 Å) and 5 La (1 at 3.29 and 4 at 3.46 Å). Ge1 has 1 Co at 2.29 Å, 4 Ge at 2.76 Å and 4 La at 3.13 Å. Ge2 has 2 Co at 2.35 Å (134° apart), 6 Ge (2 at 2.76 and 4 at 3.06 Å) and 4 La (2 at 3.21 and 2 at 3.33 Å).", "Formation energy: −0.599 eV per atom, from double hcp La (space group P6_3/mmc), ferromagnetic fcc Co (space group Fm-3m, lower in r²SCAN+rVV10 than its usual form) and Ge (space group Fd-3m).", "Magnetism: no moments. No lower state came from starting with parallel or opposed spins.", "Band gap (r²SCAN+rVV10): none, so it is a metal. The density of states at the Fermi level, averaged over about 0.1 eV, is 0.35 per eV per atom."]}, "run_times": {"this_calculation": ["r²SCAN+rVV10 single point, 12 runs: from 5 s (5 atoms, 400 k-points, light settings) to 43 s (10 atoms, 256 k-points, spin-polarised, light settings) on 4 vCPUs, summing to 2.9 min.", "r²SCAN+rVV10 relaxation (5 atoms, 400 k-points, 5 steps): 5 s on 16 vCPUs (AMD EPYC).", "r²SCAN+rVV10 single point with band energies (5 atoms, 512 k-points, bands at 210 k-points): 19 s on 4 vCPUs (AMD EPYC).", "Together these used 14 vCPU-minutes."]}}